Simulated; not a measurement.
{"film": "amorphous In–Ga–Zn oxide (In:Ga:Zn = 2:3:1)", "defect": "one H in an oxygen vacancy", "method": "Plane-wave PAW DFT in VASP 6.6.1, with the potentials In_d, Ga_d_GW, Zn, O and H, at 450 eV, in a periodic amorphous cell of about 72 metal atoms, made self-consistent at the one k-point (¼, ¼, ¼). Each run begins with a rough one in PBEsol, which in a charged cell gives a BRMIX warning, as it starts from neutral atoms. Every run is a single point at a structure that r²SCAN relaxed in our DFT code, in a cell that a learned potential had quenched. A defect's structure is a minimum from a search about one site. It needn't be the lowest there, nor its charge the stable one. The cell has one defect for about 100 O, and a uniform background cancels any charge. Its O are matched to the perfect film's by the least movement, which also names any vacant site, and a distance from the defect is from the nearest of that site and its H. r²SCAN and LAK are meta-GGAs, and HSE06 is a screened hybrid. A hyperfine coupling, as ESR or ENDOR sees it, is between the cell's one unpaired electron and a nucleus, with the atoms at rest, scalar relativity and no spin–orbit coupling. It has an isotropic (Fermi contact) part and a dipolar one, and its principal values include both. The core's polarisation is included for O, and left out for the metals. The nuclear g-factors are 5.586 for ¹H, −0.758 for ¹⁷O, 1.231 for ¹¹⁵In, 1.344 for ⁶⁹Ga and 0.350 for ⁶⁷Zn, from PySCF's table. An atom's spin is that within its own sphere, so the atoms' spins add up to less than one, and H's small sphere holds only about 37% of a neutral H atom's. The spread is the share of the atoms over which the spin lies, by the participation ratio of their spins' sizes. The pattern's standard deviation is that in field of all the ESR lines together, resolved splittings included, from the couplings of all the cell's In, Ga and H, taken as those isotopes, over all directions, at a g of 2 and in a much greater field. It isn't one line's width, and where one nucleus gives most of it, ESR may see separate lines. In, Ga and Zn count as bonded to O within 2.65, 2.35 and 2.5 Å, and to H within 2.45, 2.2 and 2.25, and H to O within 1.3.", "film's_making": "The film is modelled by 8 cubic, periodic and stoichiometric cells of 174 atoms, with no surface and no hydrogen of their own. A learned potential cooled each from a melt, at 10 K/ps from 1,900 to 700 K, at no pressure. r²SCAN relaxed the cells to zero pressure, though a cube keeps a shear stress of about 1 GPa, and aged them: it put a vacancy (neutral, and +2) or a proton at each O, or a hydride beside each metal atom, relaxed, undid that and relaxed again, and kept any form that was over 0.04 eV lower with no O–O or metal–metal bond. A wider search can still find lower ones. A sputtered or ALD film isn't made so, and its structure may differ.", "known_errors": "Such a form is almost never the stable one, and many sites have none. Of about 2,100, 99% lay over the mean of the two neighbouring charges in HSE06, and a neutral H atom by 1.7 to 3.2 eV. In eight small radicals in r²SCAN, each element's largest principal values were on average within 3% of those of PySCF with all electrons. In another, whose spin lies in a p orbital of O, r²SCAN's isotropic part there was 50% too large, and HSE06's 4%. At a Zn with spin in its d shell, the core's term that is left out can exceed the isotropic coupling. In six defects' cells in r²SCAN, four k-points moved the largest isotropic coupling by at most 3%, though in three the gap closed, so a larger cell, which wasn't tried, might not hold the electron so. LAK's and HSE06's values are at r²SCAN's structure, and would differ at their own. No second code has repeated a film.", "lab_check": "Against the largest principal values at ten nuclei, of interstitial Zn in ZnSe, H in CaF₂, muonium in MgO and the radicals ZnH, GaO and InO, HSE06's median miss was 5%, with eight within 30%, which passes our bars of 15% and three quarters. r²SCAN's was 5%, and LAK's 6%. But the only Ga and In among them, in GaO and InO, were 46 and 68% too small in HSE06, 30 and 44% in r²SCAN, and 10 and 12% in LAK. We found no measured coupling of a vacancy, or in a film.", "series": "Hyperfine couplings: single H atoms in oxygen vacancies in amorphous In–Ga–Zn oxide (In:Ga:Zn = 2:3:1)", "cell": {"name": "cell 8, site 119, from a later search", "atoms_with_no_defect": "In24 Ga36 Zn12 O102", "side_Å": 12.92, "film's_density_g/cm³": 5.81}, "charge": "0", "hydrogen_is": "H on metal", "metals_about_the_vacant_site_in_the_perfect_film": "InGaZn", "atoms_within_4_Å_of_the_defect_or_described_below,_by_their_numbers_in_this_cell,_xyz_in_Å": "the vacant site: 0.28 0.36 -0.18; H 173: 0.00 0.00 0.00; Zn 71: -1.06 -0.94 -0.92; Ga 48: -0.18 0.43 1.69; In 20: 1.24 1.45 -1.65; O 166: 1.45 -0.43 2.06; O 108: -1.52 -0.94 1.96; O 149: -1.64 1.72 1.21; O 120: -1.81 0.63 -1.94; O 132: 0.14 -2.92 0.50; O 97: -0.29 -1.72 -2.53; In 19: 2.01 -2.11 1.00; In 3: -2.23 2.28 -0.71; O 111: -0.46 3.17 -1.56; O 131: 2.39 -1.91 -1.09; O 147: 0.25 1.88 2.90; O 145: 0.49 1.08 -3.59; O 72: 2.17 3.27 -0.79; O 125: -2.75 -1.87 -1.27; Ga 26: -0.98 -2.75 2.16; O 119: 3.05 0.56 -2.68; Ga 45: 1.25 -2.65 -2.39; O 113: 4.19 0.36 -0.35; Ga 42: -1.10 3.04 2.43; In 11: 0.59 4.68 -0.49; In 22: 0.22 -5.01 0.46", "about_this_form": ["In r²SCAN this form's highest filled level lies over the conduction edge or within 0.3 eV of it, so in a larger cell the band may take its electrons."], "electrons": "one more than O²⁻, OH⁻, H⁻ and H₂ need", "spin's_spread": {"r²SCAN": 0.027, "LAK": 0.024, "HSE06": 0.021}, "atom_with_the_most_spin_in_its_sphere": {"r²SCAN": "In 20", "LAK": "In 20", "HSE06": "In 20"}, "nuclei,_which_are_any_H_and_the_atoms_with_the_most_spin_or_contact_density": [{"nucleus": "¹H of atom 173", "neighbours_(and_how_many_O_each_metal_has)": "Zn at 1.69 Å (3 O), Ga at 1.76 Å (4 O); nearest O at 2.56 and 2.65 Å", "spin_in_s,_p_and_d": {"r²SCAN": "0.016 0.002 0.000", "LAK": "0.015 0.003 0.000", "HSE06": "0.014 0.002 0.000"}, "isotropic_coupling_MHz": {"r²SCAN": 64.0, "LAK": 61.7, "HSE06": 55.7}, "principal_values_MHz": {"r²SCAN": [57.1, 58.9, 75.9], "LAK": [54.2, 55.9, 75.0], "HSE06": [48.3, 50.1, 68.8]}}, {"nucleus": "¹¹⁵In of atom 20", "neighbours": "O at 2.11, 2.22, 2.27 and 2.42 Å; nearest metal Zn at 3.22 Å", "from_the_defect_Å": 2.07, "in_the_perfect_film": "O at 2.06, 2.08, 2.14, 2.20 and 2.32 Å; nearest metal Zn at 3.20 Å", "moved_from_there_Å": 0.1, "spin_in_s,_p_and_d": {"r²SCAN": "0.234 0.070 -0.002", "LAK": "0.255 0.077 -0.007", "HSE06": "0.281 0.068 0.001"}, "isotropic_coupling_MHz": {"r²SCAN": 7667, "LAK": 8297, "HSE06": 8234}, "principal_values_MHz": {"r²SCAN": [7598, 7600, 7802], "LAK": [8214, 8217, 8460], "HSE06": [8160, 8164, 8378]}}, {"nucleus": "¹⁷O of atom 72", "neighbours_(and_how_many_O_each_metal_has)": "Zn at 2.01 Å (5 O), In at 2.15 Å (6 O), In at 2.22 Å (4 O), In at 2.28 Å (6 O)", "from_the_defect_Å": 3.53, "in_the_perfect_film": "Zn at 2.06 Å (5 O), In at 2.14 Å (5 O), In at 2.17 Å (6 O), In at 2.30 Å (6 O)", "moved_from_there_Å": 0.13, "spin_in_s,_p_and_d": {"r²SCAN": "0.012 0.053 0.000", "LAK": "0.011 0.060 0.000", "HSE06": "0.012 0.055 0.000"}, "isotropic_coupling_MHz": {"r²SCAN": -107, "LAK": -103, "HSE06": -111}, "principal_values_MHz": {"r²SCAN": [-97, -97, -128], "LAK": [-92, -92, -123], "HSE06": [-100, -100, -134]}}, {"nucleus": "¹⁷O of atom 145", "neighbours_(and_how_many_O_each_metal_has)": "Ga at 1.89 Å (5 O), Zn at 2.11 Å (4 O), In at 2.11 Å (4 O), Zn at 2.13 Å (4 O)", "from_the_defect_Å": 3.5, "in_the_perfect_film": "Ga at 1.89 Å (5 O), In at 2.08 Å (5 O), Zn at 2.11 Å (4 O), Zn at 2.15 Å (4 O)", "moved_from_there_Å": 0.07, "spin_in_s,_p_and_d": {"r²SCAN": "0.004 0.046 0.000", "LAK": "0.004 0.049 0.000", "HSE06": "0.005 0.048 0.000"}, "isotropic_coupling_MHz": {"r²SCAN": -38.0, "LAK": -38.5, "HSE06": -42.1}, "principal_values_MHz": {"r²SCAN": [-28.5, -28.7, -56.8], "LAK": [-29.2, -29.3, -56.9], "HSE06": [-32.0, -32.3, -61.9]}}, {"nucleus": "⁶⁷Zn of atom 71", "neighbours": "O at 1.94, 1.96 and 2.02 Å; H at 1.69 Å; nearest metal Ga at 3.08 Å", "from_the_defect_Å": 1.69, "in_the_perfect_film": "O at 1.95, 1.97, 1.98 and 2.04 Å; nearest metal Ga at 3.11 Å", "moved_from_there_Å": 0.07, "spin_in_s,_p_and_d": {"r²SCAN": "0.011 0.009 0.003", "LAK": "0.011 0.010 0.003", "HSE06": "0.010 0.009 0.003"}, "isotropic_coupling_MHz": {"r²SCAN": 50.5, "LAK": 50.1, "HSE06": 45.6}, "principal_values_MHz": {"r²SCAN": [48.2, 48.8, 54.4], "LAK": [47.7, 48.3, 54.4], "HSE06": [43.5, 44.1, 49.3]}}, {"nucleus": "¹¹⁵In of atom 11", "neighbours": "O at 2.13, 2.13, 2.15, 2.15, 2.24 and 2.44 Å; nearest metal Zn at 3.02 Å", "from_the_defect_Å": 4.35, "in_the_perfect_film": "O at 2.11, 2.14, 2.15, 2.17, 2.23 and 2.43 Å; nearest metal Zn at 3.02 Å", "moved_from_there_Å": 0.06, "spin_in_s,_p_and_d": {"r²SCAN": "0.007 0.000 0.001", "LAK": "0.005 0.000 0.001", "HSE06": "0.007 0.000 0.001"}, "isotropic_coupling_MHz": {"r²SCAN": 231, "LAK": 152, "HSE06": 195}, "principal_values_MHz": {"r²SCAN": [229, 230, 232], "LAK": [151, 152, 153], "HSE06": [193, 194, 196]}}, {"nucleus": "¹¹⁵In of atom 22", "neighbours": "O at 2.09, 2.14, 2.15, 2.18, 2.41 and 2.48 Å; nearest metal Ga at 3.06 Å", "from_the_defect_Å": 5.03, "in_the_perfect_film": "O at 2.08, 2.15, 2.16, 2.19, 2.39 and 2.47 Å; nearest metal Ga at 3.07 Å", "moved_from_there_Å": 0.04, "spin_in_s,_p_and_d": {"r²SCAN": "0.003 0.000 0.000", "LAK": "0.002 0.000 0.000", "HSE06": "0.002 0.000 0.000"}, "isotropic_coupling_MHz": {"r²SCAN": 85.9, "LAK": 55.8, "HSE06": 53.6}, "principal_values_MHz": {"r²SCAN": [85.3, 85.9, 86.6], "LAK": [55.2, 55.8, 56.6], "HSE06": [53.0, 53.5, 54.2]}}], "ESR_pattern's_standard_deviation_mT": {"whole": {"r²SCAN": 787.2, "LAK": 851.6, "HSE06": 845.2}, "without_the_nucleus_that_adds_most": {"r²SCAN": 27.8, "LAK": 18.1, "HSE06": 22.0}}, "run_times": ["r²SCAN single point with spin, and hyperfine couplings, in VASP (174 atoms): 1,313 s on 16 vCPUs (Intel Xeon).", "LAK single point with spin, and hyperfine couplings, in VASP (174 atoms): 2,296 s on 16 vCPUs (Intel Xeon).", "HSE06 single point with spin, and hyperfine couplings, in VASP (174 atoms): 4,512 s on 32 vCPUs (Intel Xeon)."]}